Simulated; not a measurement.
{"formula": "C14H20O2", "space_group": "P2_1/c", "property": "spin–orbit splittings at the band edges", "method": {"name": "r²SCAN with spin–orbit coupling", "program": "dft", "known_error": "In our tests on 11 semiconductors with no atom heavier than tellurium, r²SCAN's split-off energies were typically 5% under the measured ones (in Carrier and Wei, arXiv:cond-mat/0403409), while its gaps are usually too narrow, and its spin splittings have had only one test against measurement (Sakano et al., arXiv:1205.3005)."}, "notes": ["The bands, and so the gap, were made self-consistent with spin–orbit coupling, with no atom moved.", "The crystal has an inversion, which with time reversal keeps every level twofold, so no band's spins are split.", "Coordinates of k are in the reciprocal axes of the conventional cell."], "caution": "The crystal's structure or ground state is in some doubt; see the notes after the results.", "values": {"r²SCAN_gap_without_the_coupling_eV": 1.71, "r²SCAN_gap_with_the_coupling_eV": 1.71, "valence_top_at": "near k = (0.48, 0.03, −0.61)", "conduction_bottom_at": "Γ", "valence_spin_splitting_meV": 0, "valence_spin_splitting_coefficient_α_eV_Å": 0, "conduction_spin_splitting_meV": 0, "conduction_spin_splitting_coefficient_α_eV_Å": 0}, "structure": {"cell": {"a": 6.649, "b": 10.103, "c": 10.972, "beta": 121.41}, "sites": [["C", "4e", 0.0553, 0.2678, 0.2412], ["C", "4e", 0.0633, 0.6005, 0.6127], ["C", "4e", 0.1433, 0.7994, 0.232], ["C", "4e", 0.1572, 0.0516, 0.9624], ["C", "4e", 0.2191, 0.67, 0.1928], ["C", "4e", 0.2327, 0.5506, 0.5731], ["C", "4e", 0.3514, 0.6432, 0.871], ["H", "4e", -0.0096, 0.1976, 0.1533], ["H", "4e", 0.0735, 0.6286, 0.0937], ["H", "4e", 0.117, 0.1442, 0.7127], ["H", "4e", 0.2069, 0.2227, 0.3344], ["H", "4e", 0.2692, 0.5977, 0.2779], ["H", "4e", 0.2942, 0.0811, 0.9423], ["H", "4e", 0.3003, 0.551, 0.8998], ["H", "4e", 0.3691, 0.6854, 0.1799], ["H", "4e", 0.4015, 0.7141, 0.9574], ["H", "4e", 0.5037, 0.6242, 0.8612], ["O", "4e", 0.4331, 0.5955, 0.6278]], "relaxed_in": "r²SCAN+rVV10", "starting_structure": "a measured one from the Crystallography Open Database"}, "ground_state": {"method": "r²SCAN+rVV10", "program": "dft", "energy_above_hull_meV_per_atom": 141, "magnetic_order": "none"}, "notes_on_the_results": {"notes": ["Without the coupling, neither edge is a threefold level that lies clear of the other bands, so no split-off energy is given.", "The remaining notes are on the crystal's structure and ground state.", "The crystal's relaxation moved far from the starting structure.", "Its volume ends 7% smaller and its cell's c ends 7% shorter than in the measured structure from which it began. The calculation leaves out thermal and zero-point expansion.", "In our tests on crystals of molecules, so narrow a gap in r²SCAN+rVV10 was typically 25 to 40% narrower than HSE06's, which may itself be too narrow."]}, "run_times": {"this_property": ["r²SCAN single point, 2 runs (72 atoms): 12 s (20 k-points) and 18 s (60 k-points) on 16 vCPUs (Intel Xeon).", "r²SCAN single point with band energies, 3 runs (72 atoms, 20 k-points): from 8 s (bands at 10 k-points) to 28 s (bands at 69 k-points) on 16 vCPUs (Intel Xeon), summing to 51 s.", "r²SCAN+SOC single point with band energies (72 atoms, 20 k-points, with a search for the band edges over many further k-points): 31 s on 16 vCPUs (Intel Xeon).", "Together these used 30 vCPU-minutes."]}}